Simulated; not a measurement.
{"formula": "Ba2GeAs2", "space_group": "P2_1/c", "property": "spin–orbit splittings at the band edges", "method": {"name": "r²SCAN with spin–orbit coupling", "program": "dft", "known_error": "In our tests on 11 semiconductors with no atom heavier than tellurium, r²SCAN's split-off energies were typically 5% under the measured ones (in Carrier and Wei, arXiv:cond-mat/0403409), while its gaps are usually too narrow, and its spin splittings have had only one test against measurement (Sakano et al., arXiv:1205.3005)."}, "notes": ["The bands, and so the gap, were made self-consistent with spin–orbit coupling, with no atom moved.", "The crystal has an inversion, which with time reversal keeps every level twofold, so no band's spins are split.", "Coordinates of k are in the reciprocal axes of the conventional cell."], "caution": "The crystal's structure or ground state is in some doubt; see the notes after the results.", "values": {"r²SCAN_gap_without_the_coupling_eV": 0.68, "r²SCAN_gap_with_the_coupling_eV": 0.67, "valence_top_at": "Γ", "conduction_bottom_at": "near k = (0.13, 0, 0.38)", "valence_spin_splitting_meV": 0, "valence_spin_splitting_coefficient_α_eV_Å": 0, "conduction_spin_splitting_meV": 0, "conduction_spin_splitting_coefficient_α_eV_Å": 0}, "structure": {"cell": {"a": 8.743, "b": 9.69, "c": 7.662, "beta": 106.04}, "sites": [["Ba", "4e", 0.0034, 0.1418, 0.2577], ["Ba", "4e", 0.4824, 0.6625, 0.1022], ["Ge", "4e", 0.3604, 0.0318, 0.9756], ["As", "4e", 0.2363, 0.6003, 0.6637], ["As", "4e", 0.2436, 0.099, 0.6671]], "relaxed_in": "r²SCAN+rVV10", "starting_structure": "a calculated one from the Materials Project"}, "ground_state": {"method": "r²SCAN+rVV10", "program": "dft", "energy_above_hull_meV_per_atom": 0, "magnetic_order": "none"}, "notes_on_the_results": {"notes": ["Without the coupling, neither edge is a threefold level that lies clear of the other bands, so no split-off energy is given.", "The remaining notes are on the crystal's structure and ground state.", "At its size, the gap in r²SCAN+rVV10 is typically 20 to 40% too narrow, by our tests, and can be under half the real one."]}, "run_times": {"this_property": ["r²SCAN single point (20 atoms, 16 k-points): 16 s on 4 vCPUs (AMD EPYC).", "r²SCAN single point (20 atoms, 72 k-points): 14 s on 16 vCPUs (AMD EPYC).", "r²SCAN single point with band energies, 3 runs (20 atoms, 40 k-points): from 13 s (bands at 29 k-points) to 34 s (bands at 99 k-points) on 16 vCPUs (AMD EPYC), summing to 62 s.", "r²SCAN+SOC single point with band energies (20 atoms, 24 k-points, with a search for the band edges over many further k-points): 42 s on 16 vCPUs (AMD EPYC).", "Together these used 33 vCPU-minutes."]}}